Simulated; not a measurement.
{"formula": "W5Ir6Pt", "space_group": "Immm", "property": "relaxed structure and formation energy", "method": {"name": "r²SCAN", "program": "dft", "known_error": "On alloys and other crystals with few anions or none in our tests, it missed measured formation enthalpies by 0.05 eV per atom and volumes by 1.5% on average. Its competing phases and elements may have used any of our builds. Put on one zero, their energies agreed within 0.13 meV per atom in nine of ten, but about one magnetic run in fifty ended in another state."}, "notes": ["A learned potential took the relaxation's first steps, and DFT finished it. No distortion of lower symmetry was looked for, except any that an order of spins or orbitals brings, so the crystal may be unstable against one.", "The values with spin–orbit coupling rest on a further run, with no atom moved. All the others leave it out.", "The hull is built from a list of measured and predicted phases of these elements, in the same method. Most of those were relaxed by a learned potential and then loosely by DFT, which in a few left the potential's cell as it was.", "In our tests the cohesive energies of 22 transition metals missed by 0.4 eV per atom on average, and a compound carries its elements' errors in proportion.", "The states at the Fermi level are averaged over about 0.1 eV.", "A label such as W1 counts that element's sites, in the structure's order.", "The formation energy is relative to bcc W, fcc Ir and fcc Pt.", "Our list of phases has no other structure of this formula, so none was compared."], "values": {"formation_energy_eV_per_atom": -0.264, "energy_above_hull_meV_per_atom": 67, "cohesive_energy_eV_per_atom": 7.62, "band_gap_eV": 0.0, "states_at_fermi_level_per_eV_per_atom": 0.48, "unenhanced_sommerfeld_coefficient_mJ_per_K2_per_mol_of_atoms": 1.13, "density_g_per_cm3": 21.13, "volume_Å3_per_atom": 14.85, "magnetic_order": "none", "formation_energy_with_spin_orbit_eV_per_atom": -0.255, "band_gap_with_spin_orbit_eV": 0.0, "states_at_fermi_level_with_spin_orbit_per_eV_per_atom": 0.48, "dimensions_of_bonding": 3, "is_polar": false, "nearest_neighbours_Å": {"W–Ir": 2.71, "Ir–Pt": 2.77}, "neighbours": {"W1": "8 Ir (4 at 2.73 and 4 at 2.76 Å) and 4 W at 2.76 Å [cuboctahedron]", "W2": "8 Ir (2 at 2.71, 4 at 2.77 and 2 at 2.82 Å), 2 W at 2.74 Å and 2 Pt at 2.80 Å [cuboctahedron]", "W3": "8 Ir (2 at 2.72, 4 at 2.75 and 2 at 2.76 Å) and 4 W (2 at 2.74 and 2 at 2.76 Å) [cuboctahedron]", "Ir1": "6 W (2 at 2.72, 2 at 2.73 and 2 at 2.82 Å), 4 Ir at 2.77 Å and 2 Pt at 2.79 Å [cuboctahedron]", "Ir2": "7 W at 2.71 to 2.77 Å, 4 Ir (2 at 2.74 and 2 at 2.77 Å) and 1 Pt at 2.77 Å [cuboctahedron]", "Pt": "8 Ir (4 at 2.77 and 4 at 2.79 Å) and 4 W at 2.80 Å [cuboctahedron]"}, "shortest_distances_of_other_pairs_Å": {"Pt–Pt": 3.91}, "lowest_mixture_of_other_formulas": [{"formula": "WIr", "space_group": "Pmma", "share_of_atoms": 0.5, "formation_energy_eV_per_atom": -0.301, "structure_is_from": "the Materials Project"}, {"formula": "WIr2", "space_group": "Pnma", "share_of_atoms": 0.375, "formation_energy_eV_per_atom": -0.367, "structure_is_from": "Alexandria"}, {"formula": "WPt2", "space_group": "Immm", "share_of_atoms": 0.125, "formation_energy_eV_per_atom": -0.348, "structure_is_from": "the Materials Project"}], "energy_above_that_mixture_meV_per_atom": 67}, "structure": {"cell": {"a": 3.91, "b": 7.783, "c": 11.71}, "sites": [["W", "2a", 0, 0, 0], ["W", "4i", 0, 0, 0.3293], ["W", "4j", 0.5, 0, 0.1658], ["Ir", "4h", 0, 0.2549, 0.5], ["Ir", "8l", 0, 0.2487, 0.1678], ["Pt", "2d", 0.5, 0, 0.5]], "relaxed_in": "r²SCAN", "before_relaxation": {"source": "a calculated one from the Alexandria database", "space_group": "Immm", "cell": {"a": 3.936, "b": 7.841, "c": 11.791}, "sites": [["W", "2a", 0, 0, 0], ["W", "4i", 0, 0, 0.3292], ["W", "4j", 0.5, 0, 0.1657], ["Ir", "4h", 0, 0.2551, 0.5], ["Ir", "8l", 0, 0.2489, 0.1677], ["Pt", "2d", 0.5, 0, 0.5]]}}, "notes_on_the_results": {"notes": ["No lower state came from starting with parallel spins."]}, "run_times": {"relaxation_and_ground_state": ["The learned potential PET-MAD, first guess at the structure, which DFT may not use (12 atoms): 15 s on 4 vCPUs (AMD EPYC).", "r²SCAN single point, 4 runs (12 atoms): from 15 s (189 k-points, light settings) to 33 s (189 k-points, spin-polarised, light settings) on 4 vCPUs (Intel Xeon), summing to 92 s.", "r²SCAN single point (12 atoms, 540 k-points): 7 s on 16 vCPUs (AMD EPYC).", "r²SCAN relaxation, 2 runs (12 atoms): 21 s (288 k-points, 6 steps) and 24 s (540 k-points, 4 steps) on 16 vCPUs (Intel Xeon).", "r²SCAN single point with band energies (12 atoms, 288 k-points, bands at 192 k-points): 9 s on 16 vCPUs (AMD EPYC).", "r²SCAN single point with density of states (12 atoms, 128 k-points, 1,024-point k-mesh for the density of states): 7 s on 16 vCPUs (AMD EPYC).", "r²SCAN+SOC single point with density of states (12 atoms, 128 k-points, 1,024-point k-mesh for the density of states): 61 s on 16 vCPUs (Intel Xeon).", "Together these used 42 vCPU-minutes."]}}